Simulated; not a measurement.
{"formula": "NiIrSi", "space_group": "Pnma", "property": "optical response and colour of a metal", "method": {"name": "r²SCAN", "program": "dft", "known_error": "In our tests on 21 metals, its reflectance near 633 nm missed the measured one by 4 percentage points in the median, but by 19 to 28 in copper, TiN and AuAl₂, and in an earlier test by 38 in VN."}, "notes": ["The spectrum is that of independent particles, without local fields or spin–orbit coupling. The free electrons' damping isn't calculated, but taken as 0.1 eV. The transitions between bands are smeared by 0.1 eV, and their lifetimes, which would smooth peaks and dips, are left out.", "A reflectance is a flat surface's at normal incidence, and the colour is that of its mirror reflection in daylight. They and ε are means over polarisations. The film is free-standing and has that mean ε, and the sunlight is AM1.5G. The sphere is far smaller than the wavelength, and a value for a range is a mean over photon energy.", "The lowest plasmon is taken as the first energy at which ε₁ rises through zero with an ε₂ under 2, or under 5 if that zero is sharp. The strongest peak of energy loss can lie far higher. Over 8 eV ε₁ often grazes zero, so the plasmon can be many eV wide, and another zero could have counted. Its energy hasn't been tested against measurement."], "structure": {"cell": {"a": 5.099, "b": 3.858, "c": 7.426}, "sites": [["Ni", "4c", 0.0317, 0.25, 0.2094], ["Ir", "4c", 0.1814, 0.25, 0.5651], ["Si", "4c", 0.2011, 0.25, 0.8898]], "relaxed_in": "r²SCAN", "starting_structure": "a calculated one from the Alexandria database"}, "values": {"unscreened_plasma_energy_of_free_electrons_eV": 3.06, "least_unscreened_plasma_energy_over_polarisations_eV": 2.76, "polarisation_of_plasmon_and_onset": "along a", "lowest_plasmon_eV": 23.33, "interband_onset_eV": null, "reflectance_percent": {"450 nm": 51, "550 nm": 53, "633 nm": 58, "650 nm": 58}, "permittivity_at_633_nm": {"ε1": -1.4, "ε2": 25}, "interband_ε2": {"0.5 eV": 59, "0.75 eV": 47, "1 eV": 39, "1.25 eV": 37, "1.5 eV": 32, "2 eV": 24, "3 eV": 14, "5 eV": 8.5}, "plasmonic_quality_−ε1/ε2_at_633_nm": 0.06, "colour_CIELAB": {"L*": 79, "a*": 3, "b*": 3, "C*": 4}, "sunlight_absorbed_by_an_opaque_piece_percent": 42, "daylight_through_a_10_nm_film_percent": 22, "width_of_hyperbolic_range_eV": 0.0, "absorption_of_a_small_sphere_in_water_um2_per_um3": {"400 to 700 nm": 14, "700 to 1350 nm": 4.1}, "mean_interband_ε2_from_800_to_2500_nm": 41}, "ground_state": {"method": "r²SCAN", "program": "dft", "energy_above_hull_meV_per_atom": 44, "magnetic_order": "none"}, "notes_on_the_results": {"notes": ["The free electrons' plasma energy is 3.06 eV (3.2 along a, 2.8 along b and 3.2 along c). The plasmon is given for light polarised along a, where the crystal conducts best. That polarisation's ε₁ first rises through zero at 1.03 eV, but with an ε₂ of 33 that is too damped to count as a plasmon. The lowest zero that is sharp, or has little loss, is the plasmon at 23.33 eV.", "For light polarised along a, the ε₂ of the transitions between bands is already over 1 at 0.3 eV, the lowest energy that is looked at, so no onset is given. A clear window, in which it stays under 1 just above the plasmon, is looked for only where the plasmon lies under 5 eV.", "At 633 nm, by axis, ε is −1.9 + 18i along a, 4.6 + 27i along b and −7.0 + 30i along c. Depending on the polarisation, it reflects 54% along a, 56% along b and 64% along c, a contrast of 10 points.", "The absorption of a small sphere of it in water has no strong, clear peak between 0.5 and 5 eV, but rises to 46 μm² per μm³ by 5 eV. The sphere's plasmon needs ε₁ near −3.5 and a small ε₂.", "From 1.41 eV to 4.25 eV, ε₁ is negative for one polarisation and positive for another, and that is the widest of several such stretches. But to count as hyperbolic it has to be larger in size than ε₂ in both, and no such range is 0.05 eV wide. Within that stretch it comes nearest at 2.70 eV, where ε is 2.9 + 14i along a, 1.2 + 19i along b and −4.7 + 16i along c.", "The remaining notes are on the crystal's structure and ground state.", "The crystal lies 44 meV per atom above another structure of this formula, one from OQMD in space group F-43m."]}, "run_times": {"this_property": ["r²SCAN single point with independent-particle optics (12 atoms, 384 k-points, 192-point k-mesh for the optics, 168 bands, k·p interpolation between the k-points): 98 s on 4 vCPUs (AMD EPYC)."]}}